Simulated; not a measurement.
{"series": "A molecule breaks one of a surface atom's bonds (the etchant: H₂O; the surface: Si₀.₅Ge₀.₅(100)-(2×1), with one H on each dimer atom; the site: 1; the bond: to *SiH (a dimer bond); the atom's end groups: (OH); the atom's bonds to the solid: 3)", "what_changes": "the proton's relay", "about": "These values are gathered from the members' own records, and the series may have further members that aren't given here. A pair of members is compared in the methods that have both. The methods disagree on it if two put it in opposite orders, each by more than any stated margin, and it's otherwise too close to tell if one is within that margin. Signs are counted likewise. A percentage is null where the mean size is within the margin. Agreement between methods doesn't show that they're right.", "quantities": [{"quantity": "the adsorption energy, in eV", "methods_and_checks": ["Plane-wave PAW DFT on slabs in the DFT code, with no zero-point terms. A learned potential proposed the structures, r²SCAN+rVV10 converged them, and any other method is a single point on those. Where 17 saddles from the same search were set against experiments, mostly for small molecules on silicon and metals, r²SCAN+rVV10's energy from the gas was off by 0.38 eV on average (70% of their mean size), and too low in 16. Against seven measured activation energies of eliminations from silanes, halodisilanes and germanes in the gas, r²SCAN+rVV10 with zero-point terms was off by 0.18 eV on average (8%), and missed our mark on the changes between like reactions (0.28 eV off, or about 100% of their mean size). On those molecules ωB97M-V (7%) and CCSD(T) (5%) met our marks. The highest step of one atom's removal didn't predict the measured activation energies of eight whole etches of Si and SiO₂, and missed our mark. Three of those, all by halogens or their atoms, had a stage for which no path to a stable product was found, and the other five were off by 0.8 eV on average (about 80%). RPBE has no dispersion term, so can put a state that dispersion binds, as it does a large adsorbed molecule, far too high. The methods' agreement is therefore also counted without it."], "members": [{"member": "H₂O", "note": "Its own record lists a doubt.", "r²SCAN+rVV10": -1.01, "HSE06-D3(BJ)": -0.91, "rev-vdW-DF2": -0.88, "RPBE": -0.1, "ωB97M-V": -0.99}, {"member": "none", "note": "Its own record lists a doubt.", "r²SCAN+rVV10": -0.5, "HSE06-D3(BJ)": -0.47, "rev-vdW-DF2": -0.45, "RPBE": -0.06, "ωB97M-V": -0.53}], "agreement": {"margin": 0.03, "all methods but RPBE": {"on_each_member's_sign": {"agree": 2, "disagree": 0}, "on_each_pair's_order": {"agree": 1, "disagree": 0}}, "all methods": {"on_each_member's_sign": {"agree": 2, "disagree": 0}, "on_each_pair's_order": {"agree": 1, "disagree": 0}}, "HSE06-D3(BJ) against r²SCAN+rVV10": {"on_each_member's_sign": {"agree": 2, "disagree": 0}, "on_each_pair's_order": {"agree": 1, "disagree": 0}, "mean_difference": 0.065, "mean_absolute_difference_as_percent_of_the_mean_size": 8.6, "mean_absolute_difference_in_changes_between_members_as_percent_of_their_mean_size": 13.7}, "rev-vdW-DF2 against r²SCAN+rVV10": {"on_each_member's_sign": {"agree": 2, "disagree": 0}, "on_each_pair's_order": {"agree": 1, "disagree": 0}, "mean_difference": 0.09, "mean_absolute_difference_as_percent_of_the_mean_size": 11.9, "mean_absolute_difference_in_changes_between_members_as_percent_of_their_mean_size": 15.7}, "ωB97M-V against r²SCAN+rVV10": {"on_each_member's_sign": {"agree": 2, "disagree": 0}, "on_each_pair's_order": {"agree": 1, "disagree": 0}, "mean_difference": -0.005, "mean_absolute_difference_as_percent_of_the_mean_size": 3.3, "mean_absolute_difference_in_changes_between_members_as_percent_of_their_mean_size": 9.8}, "RPBE against r²SCAN+rVV10": {"on_each_member's_sign": {"agree": 2, "disagree": 0}, "on_each_pair's_order": {"agree": 1, "disagree": 0}, "mean_difference": 0.675, "mean_absolute_difference_as_percent_of_the_mean_size": 89.4, "mean_absolute_difference_in_changes_between_members_as_percent_of_their_mean_size": 92.2}}}, {"quantity": "the reaction energy, in eV", "methods_and_checks": ["Plane-wave PAW DFT on slabs in the DFT code, with no zero-point terms. A learned potential proposed the structures, r²SCAN+rVV10 converged them, and any other method is a single point on those. Where 17 saddles from the same search were set against experiments, mostly for small molecules on silicon and metals, r²SCAN+rVV10's energy from the gas was off by 0.38 eV on average (70% of their mean size), and too low in 16. Against seven measured activation energies of eliminations from silanes, halodisilanes and germanes in the gas, r²SCAN+rVV10 with zero-point terms was off by 0.18 eV on average (8%), and missed our mark on the changes between like reactions (0.28 eV off, or about 100% of their mean size). On those molecules ωB97M-V (7%) and CCSD(T) (5%) met our marks. The highest step of one atom's removal didn't predict the measured activation energies of eight whole etches of Si and SiO₂, and missed our mark. Three of those, all by halogens or their atoms, had a stage for which no path to a stable product was found, and the other five were off by 0.8 eV on average (about 80%). RPBE has no dispersion term, so can put a state that dispersion binds, as it does a large adsorbed molecule, far too high. The methods' agreement is therefore also counted without it. A relay comes back unchanged, so it can't change this energy. Any differences here only show which forms of the surface and the product each case's search found."], "members": [{"member": "H₂O", "note": "Its own record lists a doubt.", "r²SCAN+rVV10": -0.41, "HSE06-D3(BJ)": -0.27, "rev-vdW-DF2": -0.3, "RPBE": 0.22, "ωB97M-V": -0.5}, {"member": "none", "note": "Its own record lists a doubt.", "r²SCAN+rVV10": -0.41, "HSE06-D3(BJ)": -0.27, "rev-vdW-DF2": -0.3, "RPBE": 0.22, "ωB97M-V": -0.5}], "agreement": {"margin": 0.03, "all methods but RPBE": {"on_each_member's_sign": {"agree": 2, "disagree": 0}, "on_each_pair's_order": {"agree": 0, "disagree": 0, "too_close_to_tell": 1}}, "all methods": {"on_each_member's_sign": {"agree": 0, "disagree": 2}, "on_each_pair's_order": {"agree": 0, "disagree": 0, "too_close_to_tell": 1}}, "HSE06-D3(BJ) against r²SCAN+rVV10": {"on_each_member's_sign": {"agree": 2, "disagree": 0}, "on_each_pair's_order": {"agree": 0, "disagree": 0, "too_close_to_tell": 1}, "mean_difference": 0.14, "mean_absolute_difference_as_percent_of_the_mean_size": 34.1, "mean_absolute_difference_in_changes_between_members_as_percent_of_their_mean_size": null}, "rev-vdW-DF2 against r²SCAN+rVV10": {"on_each_member's_sign": {"agree": 2, "disagree": 0}, "on_each_pair's_order": {"agree": 0, "disagree": 0, "too_close_to_tell": 1}, "mean_difference": 0.11, "mean_absolute_difference_as_percent_of_the_mean_size": 26.8, "mean_absolute_difference_in_changes_between_members_as_percent_of_their_mean_size": null}, "ωB97M-V against r²SCAN+rVV10": {"on_each_member's_sign": {"agree": 2, "disagree": 0}, "on_each_pair's_order": {"agree": 0, "disagree": 0, "too_close_to_tell": 1}, "mean_difference": -0.09, "mean_absolute_difference_as_percent_of_the_mean_size": 22.0, "mean_absolute_difference_in_changes_between_members_as_percent_of_their_mean_size": null}, "RPBE against r²SCAN+rVV10": {"on_each_member's_sign": {"agree": 0, "disagree": 2}, "on_each_pair's_order": {"agree": 0, "disagree": 0, "too_close_to_tell": 1}, "mean_difference": 0.63, "mean_absolute_difference_as_percent_of_the_mean_size": 153.7, "mean_absolute_difference_in_changes_between_members_as_percent_of_their_mean_size": null}}}]}